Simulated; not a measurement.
{"material": "Cmce CoGe₂(110) on P6₃/mmc Hf₂S(0001)", "family": "joints between two conductors", "design": {"substrate": "Hf2S", "film": "CoGe2", "fit": 1}, "method": "One abrupt interface between two stoichiometric slabs in vacuum, at 0 K, with the film strained to the substrate. Indices are on the axes of each space group's standard setting. Each crystal was relaxed beforehand in r²SCAN+rVV10 in VASP. The learned potential PET-MAD ranked its faces and endings, and with D3 chose the arrangement, and but for magnetic metals and some other magnets set the film's thinning and inner displacements and each slab's far face, which DFT holds as they are. r²SCAN+rVV10 in our DFT code (PAW, 480 eV, dipole correction) relaxed up to 6 Å on each side of the interface, and the same atoms of each slab alone, for up to three pairs of endings. The values are those of the pair with the highest work of separation less the cost of its two cuts, which is the potential's less what the bare slabs gain in DFT.", "check_against_measurements": {"summary": "The works were compared with published values for 30 pairs. The 6 pairs of solid elements, whose values rest on estimated surface energies, were 0.27 J/m² off (root mean square), but the 24 of a metal on a carbide, nitride or boride, mostly measured as liquid drops and then raised by 28% (the median by which the solid metals' calculated surface energies exceed their liquids' measured surface tensions), were 1.3 J/m² too high on average, and their differences hardly beat predicting none (1.15 against 1.26 J/m²). The work functions of 41 faces, nearly all of elements, were 0.31 eV off, and 0.11 eV too low on average. Works between other compounds, and the distance, are unchecked. About a fifth of the library was added after this comparison: most of its magnets, ordered alloys and semimetals, every crystal of over 24 atoms, and those with Pr, Nd or a noble gas.", "properties": {"work of separation": {"bar": "missed, with an error in a change of 1.18 J/m², against a bar of 0.45 and 1.44 for predicting no change", "least_change_taken_as_resolved": "1.45 J/m²"}, "contact potential": {"bar": "missed, with an error in a change of 0.41 eV, against a bar of 0.30 and 0.82 for predicting no change", "least_change_taken_as_resolved": "0.45 eV"}}}, "warnings": ["Nothing tests how far the two crystals would react in time, or whether this interface could be grown. Other faces, endings or oxygen contents can give very different values."], "substrate": {"formula": "Hf2S", "space_group": "P6_3/mmc", "lattice_lengths_A": [3.366, 3.366, 11.71], "face": "(0001)", "cells_in_the_ending": 1, "outer_planes_before_relaxing": "Hf, Hf at 2.3 Å", "on_the_relaxed_bare_face": "each element's outermost atom lies at a depth of 0.0 Å for Hf and 4.1 Å for S", "bare_work_function_eV": 4.5}, "film": {"formula": "CoGe2", "space_group": "Cmce", "lattice_lengths_A": [10.748, 5.582, 5.584], "face": "(110)", "cells_in_the_ending": 1, "outer_planes_before_relaxing": "Co, Ge₂ at 0.6 Å, CoGe at 1.3 Å, CoGe at 2.4 Å", "on_the_relaxed_bare_face": "each element's outermost atom lies at a depth of 0.0 Å for Co and 0.3 Å for Ge", "note": "The lattice lengths are the unstrained crystal's, and the bare levels the strained film's.", "bare_work_function_eV": 4.5}, "fit": "3 cells of CoGe₂(110) on 10 of Hf₂S(0001), with [1-10] along [1-100], in 98.1 Å² and 150 atoms; the film is strained by +0.5% and −3.7% in the plane and +1.7% along its normal", "values": {"work_of_separation_J_per_m2": 4.09, "shortest_distance_across_A": 2.34, "contact_potential_eV": 0.01}, "standard_errors": {}, "definitions": {"work_of_separation_J_per_m2": "The energy to part the interface into two relaxed slabs, with the film still strained.", "shortest_distance_across_A": "The shortest distance between an atom of the substrate and one of the film.", "contact_potential_eV": "The film's work function less the substrate's, on the bare faces that join."}, "search": ["the learned potential PET-MAD, with D3's dispersion, relaxed 96 placings of 6 pairs of endings, and has a work of separation of 4.12 J/m² for this one", "Hf₂S ends, before relaxing and in one cell of its face, in Hf, Hf at 2.3 Å", "CoGe₂ ends, before relaxing and in one cell of its face, in Co, Ge₂ at 0.6 Å, CoGe at 1.3 Å, CoGe at 2.4 Å"], "other_endings": ["in the same DFT with CoGe₂ ending in CoGe, Ge₂ at 0.8 Å, CoGe at 1.5 Å, CoGe at 2.6 Å, which ranks 0.23 J/m² behind: contact potential +0.20 eV and work of separation 3.71 J/m², with a bare work function of 4.69 eV for CoGe₂ and Co–Hf nearest across (its joined cell's furthest atom, of Hf, moved 0.75 Å)", "in the same DFT with CoGe₂ ending in Ge, CoGe at 1.0 Å, Ge₂ at 1.7 Å, CoGe at 2.4 Å, which ranks 0.83 J/m² behind: contact potential +0.10 eV and work of separation 3.25 J/m², with a bare work function of 4.60 eV for CoGe₂ and Co–Hf nearest across (its joined cell's furthest atom, of Ge, moved 0.91 Å)"], "bonding": "shortest distance across 2.34 Å (Co–Hf, the film's atom first); contacts within 1.17 times their covalent radii and 0.7 Å of both atoms' shortest: Co–Hf 12.2 per nm² at 2.34–3.19 Å, Ge–Hf 22.4 per nm² at 2.65–3.23 Å", "structure": {"cell_A": [[0.0, 5.83, 0.0], [-16.829, 0.0, 0.0], [0.0, 0.0, 38.4]], "symbols": "S Hf Hf S Hf Hf S Hf Hf S Hf Hf S Hf Hf S Hf Hf S Hf Hf S Hf Hf S Hf Hf S Hf Hf S Hf Hf S Hf Hf S Hf Hf S Hf Hf S Hf Hf S Hf Hf S Hf Hf S Hf Hf S Hf Hf S Hf Hf Ge Ge Co Ge Ge Co Ge Ge Co Ge Ge Co Ge Ge Co Ge Ge Co Ge Ge Co Ge Ge Co Ge Ge Co Ge Ge Co Ge Ge Co Ge Ge Co Ge Ge Co Ge Ge Co Ge Ge Co Ge Ge Co Ge Ge Co Ge Ge Co Ge Ge Co Ge Ge Co Ge Ge Co Ge Ge Co Ge Ge Co Ge Ge Co Ge Ge Co Ge Ge Co Ge Ge Co Ge Ge Co Ge Ge Co Ge Ge Co", "substrate_atoms": 60, "positions_from_the_learned_potential_A": [[-13.46, 5.83, 7.53], [-13.46, 1.94, 9.07], [-11.78, 0.97, 11.47], [-13.5, 0.0, 13.3], [-11.72, 0.94, 14.92], [-13.08, 1.87, 17.35], [-15.15, 2.91, 7.53], [-15.15, 4.86, 9.07], [-13.46, 3.89, 11.47], [-15.15, 2.91, 13.34], [-13.4, 3.91, 15.08], [-15.04, 4.66, 17.64], [-10.1, 5.83, 7.53], [-10.1, 1.94, 9.07], [-8.41, 0.97, 11.47], [-10.1, 0.0, 13.19], [-8.36, 0.94, 14.87], [-9.91, 2.08, 17.1], [-11.78, 2.91, 7.53], [-11.78, 4.86, 9.07], [-10.1, 3.89, 11.47], [-11.79, 2.93, 13.24], [-10.08, 3.95, 14.93], [-11.54, 4.94, 17.53], [-6.73, 5.83, 7.53], [-6.73, 1.94, 9.07], [-5.05, 0.97, 11.47], [-6.73, 5.78, 13.2], [-5.11, 0.93, 14.89], [-6.74, 1.79, 17.4], [-8.42, 2.91, 7.53], [-8.41, 4.86, 9.07], [-6.73, 3.89, 11.47], [-8.4, 2.92, 13.23], [-6.71, 3.82, 15.04], [-8.37, 4.95, 17.39], [-3.37, 5.83, 7.53], [-3.36, 1.94, 9.07], [-1.68, 0.97, 11.47], [-3.37, 0.01, 13.18], [-1.75, 0.94, 14.93], [-3.6, 2.16, 17.08], [-5.05, 2.91, 7.53], [-5.05, 4.86, 9.07], [-3.37, 3.89, 11.47], [-5.06, 2.91, 13.22], [-3.4, 3.96, 14.92], [-5.09, 5.0, 17.54], [-0.0, 5.83, 7.53], [-16.83, 1.94, 9.07], [-15.15, 0.97, 11.47], [-16.8, 0.0, 13.3], [-15.16, 1.0, 15.17], [-0.41, 1.8, 17.41], [-1.68, 2.91, 7.53], [-1.68, 4.86, 9.07], [-0.0, 3.89, 11.47], [-1.67, 2.93, 13.25], [-0.05, 3.89, 15.08], [-1.88, 4.84, 17.51], [-11.02, 5.42, 30.87], [-13.49, 5.12, 30.28], [-9.62, 3.68, 29.86], [-11.02, 1.85, 29.51], [-13.76, 1.87, 29.45], [-9.58, 0.06, 28.73], [-11.51, 4.4, 28.57], [-14.3, 3.92, 27.68], [-12.39, 2.47, 27.48], [-10.95, 0.68, 26.9], [-13.8, 0.65, 26.9], [-12.36, 4.66, 26.29], [-10.45, 3.18, 26.09], [-13.25, 2.7, 25.18], [-9.55, 1.23, 24.97], [-11.0, 5.24, 24.38], [-13.75, 5.22, 24.38], [-9.57, 3.39, 23.76], [-11.47, 1.93, 23.6], [-14.28, 1.47, 22.67], [-12.39, 5.81, 22.45], [-10.96, 3.98, 21.88], [-13.77, 4.0, 22.02], [-12.39, 2.15, 21.3], [-10.52, 0.64, 21.08], [-13.12, 0.23, 19.71], [-9.62, 4.58, 19.97], [-11.08, 2.8, 19.43], [-13.78, 3.03, 19.62], [-9.4, 0.93, 19.08], [-16.63, 5.42, 30.87], [-2.28, 5.12, 30.28], [-15.23, 3.68, 29.86], [-16.63, 1.85, 29.51], [-2.55, 1.87, 29.45], [-15.19, 0.06, 28.73], [-0.29, 4.4, 28.57], [-3.08, 3.92, 27.68], [-1.17, 2.47, 27.48], [-16.56, 0.68, 26.9], [-2.58, 0.65, 26.9], [-1.14, 4.66, 26.29], [-16.06, 3.18, 26.09], [-2.03, 2.7, 25.18], [-15.16, 1.23, 24.97], [-16.61, 5.24, 24.38], [-2.53, 5.22, 24.38], [-15.18, 3.41, 23.84], [-0.26, 1.94, 23.61], [-3.07, 1.46, 22.66], [-1.17, 0.02, 22.46], [-16.54, 4.09, 22.0], [-2.55, 4.0, 21.94], [-1.1, 2.22, 21.34], [-16.03, 0.91, 21.01], [-1.76, 0.18, 20.04], [-15.06, 4.85, 20.24], [-16.59, 3.24, 19.55], [-2.38, 2.78, 19.45], [-15.21, 1.24, 18.74], [-5.41, 5.42, 30.87], [-7.88, 5.12, 30.28], [-4.01, 3.68, 29.86], [-5.41, 1.85, 29.51], [-8.16, 1.87, 29.45], [-3.97, 0.06, 28.73], [-5.9, 4.4, 28.57], [-8.69, 3.92, 27.68], [-6.78, 2.47, 27.48], [-5.34, 0.68, 26.9], [-8.19, 0.65, 26.9], [-6.75, 4.66, 26.29], [-4.84, 3.18, 26.09], [-7.64, 2.7, 25.18], [-3.94, 1.23, 24.97], [-5.39, 5.24, 24.38], [-8.14, 5.22, 24.38], [-3.99, 3.39, 23.78], [-5.89, 1.91, 23.55], [-8.67, 1.42, 22.58], [-6.75, 5.76, 22.36], [-5.31, 3.93, 21.84], [-8.2, 3.97, 21.84], [-6.75, 2.1, 21.13], [-4.82, 0.6, 21.1], [-7.34, 0.04, 19.82], [-3.78, 4.54, 20.0], [-5.19, 2.81, 19.42], [-8.19, 2.91, 19.39], [-3.81, 0.85, 19.04]], "relaxed_positions_A": [[-13.46, 5.83, 7.53], [-13.46, 1.94, 9.07], [-11.78, 0.97, 11.47], [-13.49, 0.0, 13.27], [-11.73, 0.94, 14.92], [-13.16, 1.86, 17.32], [-15.15, 2.91, 7.53], [-15.15, 4.86, 9.07], [-13.46, 3.89, 11.47], [-15.14, 2.92, 13.31], [-13.41, 3.93, 15.07], [-15.12, 4.65, 17.65], [-10.1, 5.83, 7.53], [-10.1, 1.94, 9.07], [-8.41, 0.97, 11.47], [-10.09, 0.0, 13.17], [-8.38, 0.95, 14.88], [-9.95, 2.1, 17.12], [-11.78, 2.91, 7.53], [-11.78, 4.86, 9.07], [-10.1, 3.89, 11.47], [-11.79, 2.93, 13.23], [-10.09, 3.96, 14.93], [-11.54, 4.97, 17.53], [-6.73, 5.83, 7.53], [-6.73, 1.94, 9.07], [-5.05, 0.97, 11.47], [-6.73, 5.79, 13.19], [-5.09, 0.93, 14.89], [-6.73, 1.82, 17.37], [-8.42, 2.91, 7.53], [-8.41, 4.86, 9.07], [-6.73, 3.89, 11.47], [-8.4, 2.93, 13.22], [-6.72, 3.84, 15.03], [-8.4, 4.97, 17.41], [-3.37, 5.83, 7.53], [-3.36, 1.94, 9.07], [-1.68, 0.97, 11.47], [-3.37, 0.0, 13.17], [-1.73, 0.94, 14.93], [-3.54, 2.11, 17.12], [-5.05, 2.91, 7.53], [-5.05, 4.86, 9.07], [-3.37, 3.89, 11.47], [-5.06, 2.92, 13.22], [-3.38, 3.96, 14.93], [-5.04, 5.01, 17.52], [-0.0, 5.83, 7.53], [-16.83, 1.94, 9.07], [-15.15, 0.97, 11.47], [-16.8, 0.0, 13.27], [-15.15, 0.98, 15.12], [-0.33, 1.87, 17.34], [-1.68, 2.91, 7.53], [-1.68, 4.86, 9.07], [-0.0, 3.89, 11.47], [-1.68, 2.93, 13.23], [-0.03, 3.92, 15.05], [-1.85, 4.89, 17.48], [-11.02, 5.37, 30.92], [-13.49, 5.07, 30.33], [-9.62, 3.63, 29.91], [-11.02, 1.8, 29.56], [-13.76, 1.82, 29.5], [-9.57, 0.01, 28.78], [-11.51, 4.35, 28.62], [-14.3, 3.87, 27.73], [-12.38, 2.42, 27.52], [-10.94, 0.63, 26.95], [-13.79, 0.6, 26.94], [-12.36, 4.61, 26.33], [-10.44, 3.13, 26.13], [-13.24, 2.65, 25.22], [-9.55, 1.18, 25.02], [-10.99, 5.19, 24.43], [-13.75, 5.17, 24.42], [-9.57, 3.34, 23.81], [-11.48, 1.88, 23.63], [-14.29, 1.42, 22.7], [-12.39, 5.79, 22.44], [-10.93, 3.96, 21.92], [-13.75, 3.96, 22.06], [-12.39, 2.13, 21.34], [-10.52, 0.62, 21.11], [-13.12, 0.24, 19.75], [-9.63, 4.57, 19.95], [-11.09, 2.78, 19.46], [-13.76, 3.02, 19.63], [-9.47, 0.88, 19.06], [-16.63, 5.37, 30.92], [-2.27, 5.07, 30.33], [-15.23, 3.63, 29.91], [-16.63, 1.8, 29.56], [-2.54, 1.82, 29.5], [-15.18, 0.01, 28.78], [-0.29, 4.35, 28.62], [-3.08, 3.87, 27.73], [-1.16, 2.42, 27.52], [-16.55, 0.63, 26.95], [-2.58, 0.6, 26.94], [-1.14, 4.61, 26.33], [-16.05, 3.13, 26.13], [-2.02, 2.65, 25.22], [-15.16, 1.18, 25.02], [-16.6, 5.19, 24.43], [-2.53, 5.17, 24.42], [-15.18, 3.36, 23.87], [-0.26, 1.89, 23.65], [-3.08, 1.42, 22.68], [-1.16, 0.0, 22.45], [-16.54, 4.06, 22.03], [-2.56, 3.98, 21.97], [-1.1, 2.19, 21.35], [-16.03, 0.86, 21.06], [-1.74, 0.17, 20.01], [-15.03, 4.82, 20.27], [-16.58, 3.19, 19.6], [-2.36, 2.78, 19.45], [-15.23, 1.19, 18.81], [-5.41, 5.37, 30.92], [-7.88, 5.07, 30.33], [-4.01, 3.63, 29.91], [-5.41, 1.8, 29.56], [-8.15, 1.82, 29.5], [-3.96, 0.01, 28.78], [-5.9, 4.35, 28.62], [-8.69, 3.87, 27.73], [-6.77, 2.42, 27.52], [-5.33, 0.63, 26.95], [-8.18, 0.6, 26.94], [-6.75, 4.61, 26.33], [-4.83, 3.13, 26.13], [-7.63, 2.65, 25.22], [-3.94, 1.18, 25.02], [-5.38, 5.19, 24.43], [-8.14, 5.17, 24.42], [-3.98, 3.34, 23.82], [-5.89, 1.86, 23.6], [-8.67, 1.38, 22.62], [-6.76, 5.76, 22.4], [-5.32, 3.91, 21.88], [-8.2, 3.95, 21.87], [-6.75, 2.1, 21.15], [-4.85, 0.57, 21.14], [-7.4, 0.09, 19.88], [-3.78, 4.54, 20.0], [-5.2, 2.81, 19.42], [-8.21, 2.86, 19.41], [-3.84, 0.83, 19.07]], "largest_force_eV_per_A": 0.075}, "run_times": ["structure search with the learned potential PET-MAD and D3 (150 atoms): 396 s on 16 vCPUs (AMD EPYC).", "r²SCAN+rVV10 relaxation of a slab in our DFT code, 7 runs (60 to 150 atoms): 132 to 2,046 s each on 16 vCPUs (AMD EPYC, Intel Xeon).", "r²SCAN+rVV10 single point of a slab in our DFT code, 7 runs (60 to 150 atoms): 35 to 1,212 s each on 16 vCPUs (AMD EPYC, Intel Xeon)."]}